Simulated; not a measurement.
{"formula": "GdCu3(OH)6Cl3", "space_group": "P-3m1", "property": "relaxed structure and formation energy", "method": {"name": "r²SCAN", "program": "dft", "known_error": "On oxides and halides in our tests, it missed measured formation enthalpies by 0.07 eV per atom and volumes by 1% on average. Its competing phases and elements may have used any of our builds. Put on one zero, their energies agreed within 0.13 meV per atom in nine of ten, but about one magnetic run in fifty ended in another state."}, "notes": ["A learned potential took the relaxation's first steps, and DFT finished it. No distortion of lower symmetry was looked for, except any that an order of spins or orbitals brings, so the crystal may be unstable against one.", "The hull is built from a list of measured and predicted phases of these elements, in the same method. Most of those were relaxed by a learned potential and then loosely by DFT, which in a few left the potential's cell as it was.", "In our tests the cohesive energies of 22 transition metals missed by 0.4 eV per atom on average, and a compound carries its elements' errors in proportion.", "The formation energy leaves out zero-point energy, which matters with so much hydrogen.", "A label such as Cl1 counts that element's sites, in the structure's order.", "Our list of phases has no other structure of this formula, so none was compared.", "Its gap is called direct or indirect in the zone of the magnetic cell, which is twice as large as the crystal's primitive cell and folds its bands.", "r²SCAN can choose the wrong magnetic order, or give one to a crystal that really has none."], "caution": "Some of these results are doubtful; see the notes after them.", "structure": {"cell": {"a": 6.812, "c": 5.592}, "sites": [["Gd", "1a", 0, 0, 0], ["Cu", "3e", 0.5, 0, 0], ["O", "6i", 0.1935, 0.8065, 0.1312], ["H", "6i", 0.2097, 0.7903, 0.3024], ["Cl", "1b", 0, 0, 0.5], ["Cl", "2d", "1/3", "2/3", 0.6278]], "relaxed_in": "r²SCAN", "before_relaxation": {"source": "a calculated one from the Open Quantum Materials Database", "space_group": "P-3m1", "cell": {"a": 6.766, "c": 5.529}, "sites": [["Gd", "1a", 0, 0, 0], ["Cu", "3e", 0.5, 0, 0], ["O", "6i", 0.1919, 0.8081, 0.1382], ["H", "6i", 0.2096, 0.7904, 0.3132], ["Cl", "1b", 0, 0, 0.5], ["Cl", "2d", "1/3", "2/3", 0.6289]]}}, "values": {"formation_energy_eV_per_atom": -1.34, "energy_above_hull_meV_per_atom": 0, "cohesive_energy_eV_per_atom": 4.01, "band_gap_eV": 1.54, "gap_is_direct": true, "least_direct_gap_eV": 1.54, "density_g_per_cm3": 4.11, "volume_Å3_per_atom": 11.83, "magnetic_order": "antiferromagnetic", "kind_of_order_is_decided_in_this_method": false, "net_moment_μB_per_formula_unit": 0.0, "dimensions_of_bonding": 3, "is_polar": false, "nearest_neighbours_Å": {"O–H": 0.98, "Cu–O": 1.97, "H–Cl": 2.33, "Gd–O": 2.4}, "neighbours": {"Gd": "6 O at 2.40 Å and 2 Cl at 2.80 Å [GdO₆Cl₂ cube]", "Cu": "4 O at 1.97 Å and 2 Cl at 2.86 Å [CuO₄Cl₂ octahedron, uneven bonds, angles 83 to 97°]", "O": "1 H at 0.98 Å, 2 Cu at 1.97 Å (Cu–O–Cu 120°) and 1 Gd at 2.40 Å", "H": "1 O at 0.98 Å, facing 1 Cl at 2.33 Å (O–H···Cl 153°)", "Cl1": "6 H at 2.71 Å (bonded to other atoms) and 2 Gd at 2.80 Å (Gd–Cl–Gd 180°)", "Cl2": "3 H at 2.33 Å (bonded to other atoms) and 3 Cu at 2.86 Å"}, "shortest_distances_of_other_pairs_Å": {"Gd–Cu": 3.41, "Cu–Cu": 3.41}, "lowest_mixture_of_other_formulas": [{"formula": "Cu2(OH)3Cl", "space_group": "Pnma", "share_of_atoms": 0.474, "formation_energy_eV_per_atom": -0.916, "structure_is_from": "the Materials Project"}, {"formula": "Gd(OH)2Cl", "space_group": "P2_1/m", "share_of_atoms": 0.316, "formation_energy_eV_per_atom": -2.268, "structure_is_from": "the Materials Project"}, {"formula": "Cu(OH)Cl", "space_group": "P2_1/c", "share_of_atoms": 0.21, "formation_energy_eV_per_atom": -0.878, "structure_is_from": "the Materials Project"}], "energy_above_that_mixture_meV_per_atom": -5}, "notes_on_the_results": {"notes": ["Through its 6 O and 2 Cl, Gd shares edges with 6 Cu, and corners with 2 Gd. Through its 4 O and 2 Cl, Cu shares edges with 2 Gd and 4 Cu.", "The formation energy is relative to ferromagnetic hcp Gd, fcc Cu, O₂ molecules, H₂ molecules and Cl₂ molecules.", "The magnetic order is undecided, since the lowest states are too close to rank with confidence.", "In its magnetic order, a distortion shifts atoms by up to 0.04 Å, which is averaged out in the structure that is given.", "Without a U, the gap in r²SCAN of a compound with moments on an open d shell can be several times too narrow."]}, "run_times": {"relaxation_and_ground_state": ["The learned potential PET-OMat, first guess at the structure, which DFT may not use (19 atoms): 10 s on 4 vCPUs (AMD EPYC).", "r²SCAN single point, 7 runs (spin-polarised): from 14 s (19 atoms, 48 k-points, light settings) to 23 s (19 atoms, 48 k-points) on 4 vCPUs (Intel Xeon), summing to 2.1 min.", "r²SCAN single point, 3 runs (38 atoms, 24 k-points, spin-polarised, light settings): 11 to 14 s each on 16 vCPUs (Intel Xeon), summing to 37 s.", "r²SCAN relaxation, 7 runs (spin-polarised): from 12 s (19 atoms, 48 k-points, 7 steps) to 89 s (38 atoms, 144 k-points, 2 steps) on 16 vCPUs (Intel Xeon), summing to 4.0 min.", "r²SCAN single point with band energies, 3 runs (38 atoms, 144 k-points, spin-polarised): from 72 s (bands at 17 k-points) to 2.2 min (bands at 65 k-points) on 16 vCPUs (Intel Xeon), summing to 4.6 min.", "Together these used 2.6 vCPU-hours."]}}